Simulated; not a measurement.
{"formula": "PbSb2Te4", "space_group": "R-3m", "property": "refractive index and optical absorption", "method": {"name": "r²SCAN+rVV10 by independent particles, moved to HSE06's gap, without excitons, local fields, phonons or spin–orbit coupling", "program": "dft", "known_error": "In our test on PbTe, whose gap spin–orbit coupling nearly closes, this method falsely made it a solar cell of 28% efficiency."}, "notes": ["Local fields would lower the index and the absorption most for light polarised perpendicular to its layers. In our tests on four layered semiconductors, that index less the one within the layers was 0.2 to 0.6 too high, so a large birefringence may be half the real one, and a small one many times too small or of the wrong sign. If p, d or f levels of Pb, Sb and Te form a band edge, spin–orbit coupling mixes them, which can brighten a weak or forbidden transition, though not one that parity forbids.", "The onsets share the error of HSE06's gap. In our tests on 56 compounds of Tl, Pb or Bi, HSE06 without spin–orbit coupling missed the measured gap by 0.5 eV on average, and was usually too wide.", "Coordinates of k are in the reciprocal axes of the conventional cell.", "The remaining notes are on the crystal's structure and ground state.", "Without spin–orbit coupling, the gap in r²SCAN+rVV10 of a compound of Pb, Bi or Po can be far wider than the real one, as it is in PbTe and Bi₂Te₃.", "With spin–orbit coupling a gap in r²SCAN+rVV10 is usually too narrow, so it needn't be nearer the real one than the gap without."], "caution": "Some of these results are doubtful; see the notes after them.", "values": {"refractive_index_at_long_wavelengths": 5.63, "electronic_permittivity": 31.7, "refractive_index_at_589_nm": 5.86, "refractive_index_at_589_nm_by_polarisation": {"across c": 5.13, "along c": 7.18}, "birefringence_at_long_wavelengths": 0.252, "birefringence_at_589_nm": 2.046, "abbe_number": null, "onset_of_direct_absorption_at_1_per_μm_eV": 0.84, "onset_above_band_gap_eV": 0.23, "onset_of_direct_absorption_at_10_per_μm_eV": 1.21, "direct_absorption_at_589_nm_per_μm": 120, "efficiency_of_an_ideal_solar_cell_0.5_μm_thick_by_direct_absorption_percent": 17.2}, "structure": {"cell": {"a": 4.363, "c": 42.3}, "sites": [["Pb", "3a", 0, 0, 0], ["Sb", "6c", 0, 0, 0.4265], ["Te", "6c", 0, 0, 0.132], ["Te", "6c", 0, 0, 0.2862]], "relaxed_in": "r²SCAN+rVV10", "starting_structure": "a calculated one from the Materials Project"}, "ground_state": {"method": "r²SCAN+rVV10", "program": "dft", "energy_above_hull_meV_per_atom": 7, "magnetic_order": "none"}, "notes_on_the_results": {"notes": ["Spin–orbit coupling takes much of HSE06's gap, so this spectrum, which lacks it, may be far from the real one.", "Every transition is moved up by 0.14 eV, which makes the least direct gap 0.61 eV, as in HSE06. That is also its band gap.", "The transition across r²SCAN+rVV10's least direct gap, at the zone-boundary point k = (0, 0, 1.5), is weak: its Kane energy 2|p|²/m is 0.52 eV, as a mean over polarisations (0.00 across c and 1.6 along c). The first transition at that point whose mean Kane energy is 1 eV or more lies 0.25 eV higher.", "Up to 8 eV, the mean ε₂, smoothed, has peaks of 70 at 2.0 eV and 5.4 at 7.4 eV.", "Light of 589 nm lies above the direct gap, so the index there is the real part of a complex one, which we haven't tested and which can change fast with the wavelength. The mean index doesn't rise from 656 nm to 486, where it is 7.23 and 3.50, so it has no Abbe number.", "Sunlight (AM1.5G) offers 61.7 mA/cm² above the band gap of 0.61 eV, of which a film 500 nm thick on a mirror, with no reflection at its front, absorbs 54.6. With only the radiative loss of a perfect absorber with that gap, a film's efficiency would be 17.2%.", "Spin–orbit coupling, which is left out, narrows the least direct gap by 0.52 eV, and may move the onsets by as much. A solar cell's efficiency could be far from this one.", "Spin–orbit coupling may invert these bands, which would make this spectrum's edge false."]}, "run_times": {"this_property": ["HSE06 single point with band energies (7 atoms, 100 k-points, bands at 6 k-points): 35 s on 16 vCPUs (AMD EPYC).", "r²SCAN+rVV10 single point with independent-particle optics, 2 runs (7 atoms, 128 k-points): 19 s (1 k-point for the optics, 10 empty bands) and 9.6 min (41 empty bands) on 4 vCPUs (AMD EPYC).", "Together these used 49 vCPU-minutes."]}}